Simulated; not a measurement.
{"formula": "BaPO3F", "space_group": "P2_1/c", "property": "surface energy and band edges", "of": {"face": "(1 0 -1)", "termination": "OF, with F at 0.40 Å beneath it as cut"}, "method": {"name": "r²SCAN on a slab, with HSE06 for the band edges that are marked so", "program": "dft", "known_error": "In our tests on ten faces, ionisation energies were on average 0.4 eV off in HSE06 and 0.8 in r²SCAN, and up to 1.1 and 1.7 too low (MgO), and seven faces' affinities 0.3 and 0.4 eV off on average, and up to 0.9 and 1.2; the surface energy is untested."}, "notes": ["The band edges are the crystal's own, and leave out the face's states in the gap.", "The cut breaks 12.2 Ba–O (2.73 to 3.07 Å) and 4.1 Ba–F (2.75 to 2.89 Å) bonds per nm², for the two new faces together.", "The slab is bare and stoichiometric. A learned potential (PET-OMat) chose its cut and starting positions, from which r²SCAN relaxed it, with its middle held. A reconstruction may have been missed.", "The remaining notes are on the crystal's structure and ground state.", "The gap in r²SCAN is typically 20 to 30% too narrow, by our tests."], "caution": "Some of these results are doubtful; see the notes after them.", "structure": {"cell": {"a": 9.307, "b": 8.716, "c": 9.178, "beta": 104.63}, "sites": [["Ba", "4e", 0.0263, 0.1768, 0.1905], ["Ba", "4e", 0.4307, 0.6778, 0.7897], ["P", "4e", 0.2221, 0.5715, 0.0321], ["P", "4e", 0.2774, 0.0578, 0.9805], ["O", "4e", 0.114, 0.0932, 0.9164], ["O", "4e", 0.1446, 0.6873, 0.1074], ["O", "4e", 0.164, 0.5666, 0.8624], ["O", "4e", 0.3237, 0.5993, 0.4424], ["O", "4e", 0.3338, 0.1023, 0.1442], ["O", "4e", 0.3895, 0.5723, 0.0853], ["F", "4e", 0.1763, 0.0934, 0.5859], ["F", "4e", 0.3582, 0.1786, 0.8933]], "relaxed_in": "r²SCAN", "starting_structure": "a calculated one from the Materials Project", "slab": {"atoms": 144, "thickness_A": 21.9, "surface_cell": {"a": 8.72, "b": 11.3, "gamma": 90.0}}}, "values": {"surface_energy_J_per_m2": 0.37, "ionisation_energy_eV": 6.87, "electron_affinity_eV": 0.63, "ionisation_energy_hse06_eV": 7.71, "electron_affinity_hse06_eV": 0.39, "gap_at_face_eV": 5.81, "filled_surface_states_above_valence_top_eV": 0.21, "empty_surface_states_below_conduction_bottom_eV": 0.21, "tensile_surface_stress_averaged_over_directions_N_per_m": 0.6, "outer_atoms_move_out_from_slab_middle_A": {"O": -0.07, "F": 0.14}}, "ground_state": {"method": "r²SCAN", "program": "dft", "energy_above_hull_meV_per_atom": 0, "magnetic_order": "none"}, "notes_on_the_results": {"notes": ["The lowest of the face's empty states lies only 0.84 eV under the vacuum level, and so may reach well outside the face.", "The gap is wider than any in our tests, so the band edges may be off by more than in those."]}, "run_times": {"this_property": ["The learned potential PET-OMat, first guess at the structure, which DFT may not use (48 atoms): 23 s on 4 vCPUs (AMD EPYC).", "The learned potential PET-OMat, screening and relaxations of candidate slabs, 5 runs: from 3.7 min (at most 128 atoms, 1 face) to 18 min (at most 128 atoms, 8 faces) on 16 vCPUs (AMD EPYC), summing to 49 min.", "r²SCAN relaxation in a fixed cell, 6 runs (4 k-points, cell with vacuum): from 47 s (96 atoms, 6 steps) to 2.3 min (144 atoms, 8 steps) on 16 vCPUs (Intel Xeon), summing to 9.5 min.", "r²SCAN single point, 12 runs: from 10 s (48 atoms, 24 k-points) to 80 s (144 atoms, 6 k-points, cell with vacuum) on 16 vCPUs, summing to 8.8 min.", "r²SCAN single point with band energies, 4 runs: from 5 s (48 atoms, 12 k-points, bands at 1 k-point) to 5.3 min (144 atoms, 6 k-points, bands at 17 k-points, cell with vacuum) on 16 vCPUs, summing to 15 min.", "r²SCAN single point with band energies (48 atoms, 8 k-points, bands at 1 k-point): 20 s on 4 vCPUs (Intel Xeon).", "HSE06 single point with band energies (48 atoms, 8 k-points, bands at 1 k-point): 26 s on 32 vCPUs (Intel Xeon).", "HSE06 single point, 3 runs (96 atoms, cell with vacuum): from 2.0 min (2 k-points) to 4.4 min (4 k-points) on 16 vCPUs (Intel Xeon), summing to 9.9 min.", "Together these used 25 vCPU-hours.", "These runs were for 3 cuts of its faces together."]}}